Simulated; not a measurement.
{"formula": "MgCo4O8", "space_group": "C2/m", "property": "band gap and magnetic moments under pressure", "method": {"name": "r²SCAN+U (U = 2.3 eV on Co), from cells of slightly less and more volume with the shape and atoms relaxed, at 0 K", "program": "dft", "known_error": "In our tests of r²SCAN on nine mostly stiff crystals without moments, the gap's dE/d ln V was on average 1.0 eV from the measured one and its dE/dP 7 meV per GPa, though a soft crystal's error per GPa can be many times that, and those tests say nothing of a magnet's slopes."}, "notes": ["The remaining notes are on the crystal's structure and ground state.", "In our tests on oxides, the gap in r²SCAN with a U missed measured ones by 0.5 eV on average, and was about as often too wide as too narrow.", "r²SCAN+U can choose the wrong magnetic order, or give one to a crystal that really has none.", "With a U, an order of the d orbitals can distort a crystal far more than it really does."], "caution": "Some of these results are doubtful; see the notes after them.", "structure": {"cell": {"a": 9.672, "b": 5.593, "c": 5.794, "beta": 123.2}, "sites": [["Mg", "2a", 0, 0, 0], ["Co", "2c", 0, 0, 0.5], ["Co", "2d", 0, 0.5, 0.5], ["Co", "4f", 0.25, 0.25, 0.5], ["O", "4i", 0.2331, 0, 0.6928], ["O", "4i", 0.2616, 0, 0.2931], ["O", "8j", 0.0201, 0.2455, 0.295]], "relaxed_in": "r²SCAN+U (U = 2.3 eV on Co)", "starting_structure": "a calculated one from the Alexandria database"}, "values": {"gap_slope_with_pressure_meV_per_GPa": null, "gap_slope_with_log_volume_eV": null, "least_direct_gap_slope_with_log_volume_eV": 1.68, "log_moment_slope_with_log_volume": 1.34, "hydrostatic_bulk_modulus_GPa": 100}, "ground_state": {"method": "r²SCAN+U", "program": "dft", "energy_above_hull_meV_per_atom": 97, "band_gap_eV": 1.39, "magnetic_order": "antiferromagnetic"}, "notes_on_the_results": {"notes": ["With 2% less and more volume (steps of 0.02 in ln V), and the shape and atoms relaxed, in the same magnetic order, the pressure changes by +2.09 and −1.91 GPa, which is a bulk modulus of 100 GPa. Each 1% of volume changes a by 0.17%, b by 0.16% and c by 0.51%, and the angles too.", "The r²SCAN+U gap changes by −46 meV when squeezed and by +21 meV when stretched. Those make no single slope. The squeezed side alone gives a dE/d ln V of 2.31 eV and the stretched side 1.07, and neither counts as a result.", "The least direct gap changes by −31 meV when squeezed and by +36 meV when stretched, so its dE/d ln V is 1.68 eV and its dE/dP is −16.8 meV per GPa.", "The integral of the spin density's size, which is 0.27 μB per atom, changes by −2.76% when squeezed and by +2.61% when stretched, so d ln m/d ln V is 1.34.", "The remaining notes are on the crystal's structure and ground state.", "The crystal's structure is within 0.1 Å of space group R-3m.", "The crystal's relaxation began in space group R-3m with 13 atoms in the primitive cell, and didn't keep that symmetry."]}, "run_times": {"this_property": ["r²SCAN+U relaxation in a fixed cell, 9 runs (26 atoms, 168 k-points, spin-polarised): from 6.5 min (2 steps) to 28 min (6 steps) on 16 vCPUs (Intel Xeon), summing to 2.0 h.", "r²SCAN+U single point with band energies, 3 runs (26 atoms, 168 k-points, spin-polarised): from 2.5 min (bands at 95 k-points) to 7.1 min (bands at 53 k-points) on 16 vCPUs (Intel Xeon), summing to 15 min.", "Together these used 37 vCPU-hours."]}}